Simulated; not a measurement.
{"series": "Ions by the loss of OMe from Te(OMe)X, in the gas", "what_changes": "the ligand X", "about": "These values are gathered from the members' own records, and the series may have further members that aren't given here. A pair of members is compared in the methods that have both. The methods disagree on it if two put it in opposite orders, each by more than any stated margin, and it's otherwise too close to tell if one is within that margin. Signs are counted likewise. A percentage is null where the mean size is within the margin. Agreement between methods doesn't show that they're right.", "quantities": [{"quantity": "the threshold at 0 K of dissociative attachment, with the electron on what is lost, in eV", "methods_and_checks": ["A threshold is the least energy that an electron has to bring for the parts at rest, with no barrier or resonance calculated, and a negative one means that the step gives out energy. Single points in PySCF, in a triple-zeta basis with diffuse functions (quadruple zeta for CCSD(T)), on ωB97X-D3(BJ) structures, with a shared spin–orbit shift and, unless the value is vertical, zero-point energy. A member may never have been made. Each ion has the lowest form that any start reached. Other isomers weren't searched for, and may lie lower. Thresholds of attachment aren't checked against measurements."], "members": [{"member": "e⁻ + TeH(OMe) → TeH + OCH3⁻ (X = H)", "ωB97M-V": 0.46, "PBE0-D3(BJ)": 0.48, "r²SCAN-D4": 0.42, "B2GP-PLYP-D3(BJ)": 0.5, "CCSD(T)": 0.53}, {"member": "e⁻ + TeCl(OMe) → TeCl + OCH3⁻ (X = Cl)", "ωB97M-V": 0.67, "PBE0-D3(BJ)": 0.69, "r²SCAN-D4": 0.66, "B2GP-PLYP-D3(BJ)": 0.73, "CCSD(T)": 0.76}, {"member": "e⁻ + Te(OH)(OMe) → Te(OH) + OCH3⁻ (X = OH, hydroxo)", "ωB97M-V": 0.82, "PBE0-D3(BJ)": 0.83, "r²SCAN-D4": 0.79, "B2GP-PLYP-D3(BJ)": 0.86, "CCSD(T)": 0.91}, {"member": "e⁻ + Te(OMe)2 → Te(OMe) + OCH3⁻ (X = OMe, methoxo)", "ωB97M-V": 0.83, "PBE0-D3(BJ)": 0.82, "r²SCAN-D4": 0.78, "B2GP-PLYP-D3(BJ)": 0.86, "CCSD(T)": 0.91}], "agreement": {"margin": 0.05, "all methods": {"on_each_member's_sign": {"agree": 4, "disagree": 0}, "on_each_pair's_order": {"agree": 5, "disagree": 0, "too_close_to_tell": 1}}, "PBE0-D3(BJ) against ωB97M-V": {"on_each_member's_sign": {"agree": 4, "disagree": 0}, "on_each_pair's_order": {"agree": 5, "disagree": 0, "too_close_to_tell": 1}, "mean_difference": 0.01, "mean_absolute_difference_as_percent_of_the_mean_size": 2.2, "mean_absolute_difference_in_changes_between_members_as_percent_of_their_mean_size": 7.9}, "r²SCAN-D4 against ωB97M-V": {"on_each_member's_sign": {"agree": 4, "disagree": 0}, "on_each_pair's_order": {"agree": 5, "disagree": 0, "too_close_to_tell": 1}, "mean_difference": -0.0325, "mean_absolute_difference_as_percent_of_the_mean_size": 4.7, "mean_absolute_difference_in_changes_between_members_as_percent_of_their_mean_size": 10.3}, "B2GP-PLYP-D3(BJ) against ωB97M-V": {"on_each_member's_sign": {"agree": 4, "disagree": 0}, "on_each_pair's_order": {"agree": 5, "disagree": 0, "too_close_to_tell": 1}, "mean_difference": 0.0425, "mean_absolute_difference_as_percent_of_the_mean_size": 6.1, "mean_absolute_difference_in_changes_between_members_as_percent_of_their_mean_size": 7.1}, "CCSD(T) against ωB97M-V": {"on_each_member's_sign": {"agree": 4, "disagree": 0}, "on_each_pair's_order": {"agree": 5, "disagree": 0, "too_close_to_tell": 1}, "mean_difference": 0.0825, "mean_absolute_difference_as_percent_of_the_mean_size": 11.9, "mean_absolute_difference_in_changes_between_members_as_percent_of_their_mean_size": 5.6}}}, {"quantity": "the threshold at 0 K of dissociative ionisation, in eV", "methods_and_checks": ["A threshold is the least energy that an electron has to bring for the parts at rest, with no barrier or resonance calculated, and a negative one means that the step gives out energy. Single points in PySCF, in a triple-zeta basis with diffuse functions (quadruple zeta for CCSD(T)), on ωB97X-D3(BJ) structures, with a shared spin–orbit shift and, unless the value is vertical, zero-point energy. A member may never have been made. Each ion has the lowest form that any start reached. Other isomers weren't searched for, and may lie lower. The check that follows covers only the members that are marked as within it. On 16 measured thresholds of dissociative ionisation (of halomethanes, three hydrides and three carbonyls), ωB97M-V is off by a mean of 0.25 eV (2.1%), which passes the limit of 3% that was set beforehand, as do its trends."], "members": [{"member": "e⁻ + TeH(OMe) → TeH⁺ + OCH3 + 2 e⁻ (X = H)", "ωB97M-V": 10.99, "PBE0-D3(BJ)": 10.92, "r²SCAN-D4": 10.87, "B2GP-PLYP-D3(BJ)": 10.98, "CCSD(T)": 11.07}, {"member": "e⁻ + TeCl(OMe) → TeCl⁺ + OCH3 + 2 e⁻ (X = Cl)", "ωB97M-V": 11.02, "PBE0-D3(BJ)": 10.9, "r²SCAN-D4": 10.83, "B2GP-PLYP-D3(BJ)": 11.04, "CCSD(T)": 11.15}, {"member": "e⁻ + Te(OH)(OMe) → Te(OH)⁺ + OCH3 + 2 e⁻ (X = OH, hydroxo)", "ωB97M-V": 10.9, "PBE0-D3(BJ)": 10.78, "r²SCAN-D4": 10.72, "B2GP-PLYP-D3(BJ)": 10.9, "CCSD(T)": 11.02}, {"member": "e⁻ + Te(OMe)2 → Te(OMe)⁺ + OCH3 + 2 e⁻ (X = OMe, methoxo)", "ωB97M-V": 10.64, "PBE0-D3(BJ)": 10.49, "r²SCAN-D4": 10.41, "B2GP-PLYP-D3(BJ)": 10.6, "CCSD(T)": 10.76}], "agreement": {"margin": 0.05, "all methods": {"on_each_member's_sign": {"agree": 4, "disagree": 0}, "on_each_pair's_order": {"agree": 4, "disagree": 0, "too_close_to_tell": 2}}, "PBE0-D3(BJ) against ωB97M-V": {"on_each_member's_sign": {"agree": 4, "disagree": 0}, "on_each_pair's_order": {"agree": 5, "disagree": 0, "too_close_to_tell": 1}, "mean_difference": -0.115, "mean_absolute_difference_as_percent_of_the_mean_size": 1.1, "mean_absolute_difference_in_changes_between_members_as_percent_of_their_mean_size": 19.5}, "r²SCAN-D4 against ωB97M-V": {"on_each_member's_sign": {"agree": 4, "disagree": 0}, "on_each_pair's_order": {"agree": 5, "disagree": 0, "too_close_to_tell": 1}, "mean_difference": -0.18, "mean_absolute_difference_as_percent_of_the_mean_size": 1.7, "mean_absolute_difference_in_changes_between_members_as_percent_of_their_mean_size": 27.6}, "B2GP-PLYP-D3(BJ) against ωB97M-V": {"on_each_member's_sign": {"agree": 4, "disagree": 0}, "on_each_pair's_order": {"agree": 5, "disagree": 0, "too_close_to_tell": 1}, "mean_difference": -0.0075, "mean_absolute_difference_as_percent_of_the_mean_size": 0.2, "mean_absolute_difference_in_changes_between_members_as_percent_of_their_mean_size": 15.4}, "CCSD(T) against ωB97M-V": {"on_each_member's_sign": {"agree": 4, "disagree": 0}, "on_each_pair's_order": {"agree": 4, "disagree": 0, "too_close_to_tell": 2}, "mean_difference": 0.112, "mean_absolute_difference_as_percent_of_the_mean_size": 1.0, "mean_absolute_difference_in_changes_between_members_as_percent_of_their_mean_size": 12.2}}}, {"quantity": "the threshold at 0 K of dissociative attachment, with the electron on what remains, in eV", "methods_and_checks": ["A threshold is the least energy that an electron has to bring for the parts at rest, with no barrier or resonance calculated, and a negative one means that the step gives out energy. Single points in PySCF, in a triple-zeta basis with diffuse functions (quadruple zeta for CCSD(T)), on ωB97X-D3(BJ) structures, with a shared spin–orbit shift and, unless the value is vertical, zero-point energy. A member may never have been made. Each ion has the lowest form that any start reached. Other isomers weren't searched for, and may lie lower. Thresholds of attachment aren't checked against measurements."], "members": [{"member": "e⁻ + TeH(OMe) → TeH⁻ + OCH3 (X = H)", "ωB97M-V": -0.05, "PBE0-D3(BJ)": -0.13, "r²SCAN-D4": -0.18, "B2GP-PLYP-D3(BJ)": 0.06, "CCSD(T)": 0.07}, {"member": "e⁻ + TeCl(OMe) → TeCl⁻ + OCH3 (X = Cl)", "ωB97M-V": -0.17, "PBE0-D3(BJ)": -0.19, "r²SCAN-D4": -0.19, "B2GP-PLYP-D3(BJ)": -0.04, "CCSD(T)": -0.02}, {"member": "e⁻ + Te(OH)(OMe) → Te(OH)⁻ + OCH3 (X = OH, hydroxo)", "ωB97M-V": 0.51, "PBE0-D3(BJ)": 0.45, "r²SCAN-D4": 0.45, "B2GP-PLYP-D3(BJ)": 0.62, "CCSD(T)": 0.63}, {"member": "e⁻ + Te(OMe)2 → Te(OMe)⁻ + OCH3 (X = OMe, methoxo)", "ωB97M-V": 0.42, "PBE0-D3(BJ)": 0.36, "r²SCAN-D4": 0.36, "B2GP-PLYP-D3(BJ)": 0.55, "CCSD(T)": 0.57}], "agreement": {"margin": 0.05, "all methods": {"on_each_member's_sign": {"agree": 2, "disagree": 1, "too_close_to_tell": 1}, "on_each_pair's_order": {"agree": 5, "disagree": 0, "too_close_to_tell": 1}}, "PBE0-D3(BJ) against ωB97M-V": {"on_each_member's_sign": {"agree": 3, "disagree": 0, "too_close_to_tell": 1}, "on_each_pair's_order": {"agree": 6, "disagree": 0}, "mean_difference": -0.055, "mean_absolute_difference_as_percent_of_the_mean_size": 19.1, "mean_absolute_difference_in_changes_between_members_as_percent_of_their_mean_size": 7.2}, "r²SCAN-D4 against ωB97M-V": {"on_each_member's_sign": {"agree": 3, "disagree": 0, "too_close_to_tell": 1}, "on_each_pair's_order": {"agree": 5, "disagree": 0, "too_close_to_tell": 1}, "mean_difference": -0.0675, "mean_absolute_difference_as_percent_of_the_mean_size": 23.5, "mean_absolute_difference_in_changes_between_members_as_percent_of_their_mean_size": 13.1}, "B2GP-PLYP-D3(BJ) against ωB97M-V": {"on_each_member's_sign": {"agree": 2, "disagree": 0, "too_close_to_tell": 2}, "on_each_pair's_order": {"agree": 6, "disagree": 0}, "mean_difference": 0.12, "mean_absolute_difference_as_percent_of_the_mean_size": 41.7, "mean_absolute_difference_in_changes_between_members_as_percent_of_their_mean_size": 3.2}, "CCSD(T) against ωB97M-V": {"on_each_member's_sign": {"agree": 2, "disagree": 0, "too_close_to_tell": 2}, "on_each_pair's_order": {"agree": 6, "disagree": 0}, "mean_difference": 0.135, "mean_absolute_difference_as_percent_of_the_mean_size": 47.0, "mean_absolute_difference_in_changes_between_members_as_percent_of_their_mean_size": 4.8}}}]}